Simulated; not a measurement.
{"formula": "ScV2Ga4", "space_group": "I4/mmm", "property": "Bader charges", "method": {"name": "r²SCAN, with Bader's analysis of the density", "program": "our DFT code", "known_error": "In our tests on over 100 crystals, our DFT code's and VASP's mean charges of an element differed by 0.01 e in the median, and by about 0.3 e at most, in perchlorates, where our DFT code's match a calculation with all the electrons."}, "notes": ["A Bader charge is not an oxidation state: in a salt it's usually smaller, and in an alloy it also counts how the atoms share the space.", "Our own script averages the atoms' charges, and gives any maximum of the density on a bond between two like atoms of a non-metal or metalloid to those atoms.", "Electrons between the atoms, as in an electride, count as an atom's unless the density has a maximum there."], "caution": "The crystal's structure or ground state is in some doubt; see the notes after the results.", "structure": {"cell": {"a": 6.468, "c": 5.24}, "sites": [["Sc", "2a", 0, 0, 0], ["V", "4d", 0, 0.5, 0.25], ["Ga", "8h", 0.3011, 0.3011, 0]], "relaxed_in": "r²SCAN", "starting_structure": "a calculated one from the Materials Project"}, "values": {"mean_charges_e": {"Sc": 1.5, "V": 0.68, "Ga": -0.72}, "mean_basin_volumes_Å3": {"Sc": 11.7, "V": 12.2, "Ga": 18.4}}, "ground_state": {"method": "r²SCAN", "program": "our DFT code", "energy_above_hull_meV_per_atom": 0, "magnetic_order": "antiferromagnetic"}, "notes_on_the_results": {"notes": ["The remaining notes are on the crystal's structure and ground state.", "Only some starts reach its moments, and DFT often gives such a metal moments that the real one lacks, so this one's may not be real."]}, "run_times": {"this_property": ["Our DFT code, r²SCAN single point with Bader charges (14 atoms, 384 k-points, spin-polarised): 14 s on 16 vCPUs (AMD EPYC)."]}}